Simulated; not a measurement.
{"formula": "Y3CrAl3Sn2", "space_group": "P-62m", "property": "relaxed structure and formation energy", "method": {"name": "r²SCAN", "program": "dft", "known_error": "On magnetic metals in our tests, it missed measured formation enthalpies by 0.08 eV per atom and volumes by 2% on average. Its competing phases and elements may have used any of our builds. Put on one zero, their energies agreed within 0.13 meV per atom in nine of ten, but about one magnetic run in fifty ended in another state."}, "notes": ["A learned potential took the relaxation's first steps, and DFT finished it. No distortion of lower symmetry was looked for, except any that an order of spins or orbitals brings, so the crystal may be unstable against one.", "The values with spin–orbit coupling rest on a further run, with no atom moved and the spins started along c. All the others leave it out.", "The hull is built from a list of measured and predicted phases of these elements, in the same method. Most of those were relaxed by a learned potential and then loosely by DFT, which in a few left the potential's cell as it was.", "In our tests the cohesive energies of 22 transition metals missed by 0.4 eV per atom on average, and a compound carries its elements' errors in proportion.", "The states at the Fermi level are averaged over about 0.1 eV.", "Our list of phases has no other structure of this formula, so none was compared.", "r²SCAN puts the magnetic metals Cr, Fe and Co too low in energy beside many of their compounds, so one that has been made can seem unstable, most of all where that element is among its competing phases. In our tests, the formation energies of CoSb, Co₂P, Zr₂Co, HfCo₂, FeGe, FeSi and Cr₃Si lay about 0.1 to 0.2 eV per atom above measured ones, but those of Pt's alloys with Cr or Fe (CrPt₃, FePt, FePt₃ and Fe₃Pt) lay about as far below. r²SCAN puts grey tin, the reference for Sn, about 0.1 eV per atom too far below white tin, the metal (against the real difference in Mehl et al., arXiv:2010.07168). So a metal's formation energy can be about 0.1 eV too high for each Sn atom, as our fit to measured intermetallics also finds, with a wide scatter. That changes its energy above the hull only where elemental Sn is a competing phase.", "r²SCAN can give a metal moments that are too large, or that the real one lacks, and can choose the wrong order."], "values": {"formation_energy_eV_per_atom": -0.57, "energy_above_hull_meV_per_atom": 55, "cohesive_energy_eV_per_atom": 4.25, "band_gap_eV": 0.0, "states_at_fermi_level_per_eV_per_atom": 0.24, "unenhanced_sommerfeld_coefficient_mJ_per_K2_per_mol_of_atoms": 0.56, "density_g_per_cm3": 5.28, "volume_Å3_per_atom": 22.26, "magnetic_order": "antiferromagnetic", "kind_of_order_is_decided_in_this_method": true, "net_moment_μB_per_formula_unit": 0.0, "formation_energy_with_spin_orbit_eV_per_atom": -0.571, "band_gap_with_spin_orbit_eV": 0.0, "states_at_fermi_level_with_spin_orbit_per_eV_per_atom": 0.24, "dimensions_of_bonding": 3, "is_polar": false, "nearest_neighbours_Å": {"Cr–Al": 2.74, "Al–Sn": 2.89, "Y–Cr": 2.9}, "neighbours": {"Y": "1 Cr at 2.90 Å, 4 Sn at 3.12 Å and 6 Al (4 at 3.35 and 2 at 3.49 Å)", "Cr": "6 Al at 2.74 Å and 3 Y at 2.90 Å", "Al": "2 Cr at 2.74 Å, 2 Al at 2.83 Å, 2 Sn at 2.89 Å and 6 Y (4 at 3.35 and 2 at 3.49 Å)", "Sn": "3 Al at 2.89 Å and 6 Y at 3.12 Å"}, "shortest_distances_of_other_pairs_Å": {"Y–Y": 3.84}, "lowest_mixture_of_other_formulas": [{"formula": "YSn", "space_group": "Cmcm", "share_of_atoms": 0.444, "formation_energy_eV_per_atom": -0.853, "structure_is_by_analogy": true}, {"formula": "YAl2", "space_group": "Fd-3m", "share_of_atoms": 0.333, "formation_energy_eV_per_atom": -0.581, "structure_is_from": "the Materials Project"}, {"formula": "CrAl", "space_group": "Pm-3m", "share_of_atoms": 0.222, "formation_energy_eV_per_atom": -0.232, "structure_is_by_analogy": true}], "energy_above_that_mixture_meV_per_atom": 55}, "structure": {"cell": {"a": 7.252, "c": 4.399}, "sites": [["Y", "3f", 0.4002, 0, 0], ["Cr", "1a", 0, 0, 0], ["Al", "3g", 0.7744, 0, 0.5], ["Sn", "2d", "1/3", "2/3", 0.5]], "relaxed_in": "r²SCAN", "before_relaxation": {"source": "a calculated one from the Alexandria database", "space_group": "P-62m", "cell": {"a": 7.255, "c": 4.386}, "sites": [["Y", "3f", 0.4006, 0, 0], ["Cr", "1a", 0, 0, 0], ["Al", "3g", 0.776, 0, 0.5], ["Sn", "2d", "1/3", "2/3", 0.5]]}}, "notes_on_the_results": {"notes": ["The formation energy is relative to hcp Y (ferromagnetic in r²SCAN, unlike the real metal; the moments lower that metal by about 40 meV per Y atom), antiferromagnetic bcc Cr, fcc Al and grey Sn.", "Its electrons could fill whole bands, but these overlap the next by at least 1.23 eV."]}, "run_times": {"relaxation_and_ground_state": ["The learned potential PET-OMat, first guess at the structure, which DFT may not use (9 atoms): 11 s on 4 vCPUs (Intel Xeon).", "r²SCAN single point, 5 runs (spin-polarised): from 11 s (9 atoms, 200 k-points, light settings) to 30 s (9 atoms, 539 k-points) on 4 vCPUs, summing to 1.7 min.", "r²SCAN single point, 3 runs (18 atoms, spin-polarised): from 14 s to 19 s (both of those: 144 k-points, light settings) on 16 vCPUs (AMD EPYC), summing to 51 s.", "r²SCAN relaxation, 2 runs (spin-polarised, 4 steps): 8 s (9 atoms, 225 k-points) and 11 s (18 atoms, 5×5×5 k-mesh) on 16 vCPUs (AMD EPYC).", "r²SCAN single point with band energies (18 atoms, 294 k-points, bands at 72 k-points, spin-polarised): 33 s on 16 vCPUs (AMD EPYC).", "r²SCAN single point with density of states (18 atoms, 4×4×4 k-mesh, 8×8×8 k-mesh for the density of states, spin-polarised): 20 s on 16 vCPUs (AMD EPYC).", "r²SCAN+SOC single point with density of states (18 atoms, 4×4×4 k-mesh, 8×8×8 k-mesh for the density of states): 49 s on 16 vCPUs (AMD EPYC).", "Together these used 53 vCPU-minutes."]}}